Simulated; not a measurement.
{"formula": "Bi2MgSe4", "space_group": "R-3m", "property": "relaxed structure and formation energy", "method": {"name": "r²SCAN+rVV10", "program": "dft", "known_error": "On layered crystals in our tests, it missed measured formation enthalpies by 0.08 eV per atom and volumes by 1.9% on average. Its competing phases and elements may have used one too. Put on one zero, their energies agreed within 0.13 meV per atom in nine of ten, but about one magnetic run in fifty ended in another state."}, "notes": ["The values with spin–orbit coupling rest on a further run, with no atom moved. All the others leave it out. In our tests on four compounds of Pb, formation energies lay 0.12 eV per atom below measured enthalpies on average without the coupling, and 0.03 below with it.", "The hull is built from a list of measured and predicted phases of these elements, in the same method. Most of those were relaxed by a learned potential and then loosely by DFT, which in a few left the potential's cell as it was.", "Without spin–orbit coupling, which lowers free atoms of Tl, Pb, Bi and Po, the cohesive energy is too high.", "A label such as Se1 counts that element's sites, in the structure's order.", "Our list of phases has no other structure of this formula, so none was compared.", "Its two gaps alone don't show whether spin–orbit coupling has inverted the bands.", "Without spin–orbit coupling, the gap in r²SCAN+rVV10 of a compound of Pb, Bi or Po can be far wider than the real one, as it is in PbTe and Bi₂Te₃.", "With spin–orbit coupling a gap in r²SCAN+rVV10 is usually too narrow, unless the bands are inverted, so it needn't be nearer the real one than the gap without."], "values": {"formation_energy_eV_per_atom": -0.722, "energy_above_hull_meV_per_atom": 12, "cohesive_energy_eV_per_atom": 3.25, "band_gap_eV": 1.02, "gap_is_direct": true, "least_direct_gap_eV": 1.02, "density_g_per_cm3": 6.74, "volume_Å3_per_atom": 26.67, "magnetic_order": "none", "formation_energy_with_spin_orbit_eV_per_atom": -0.646, "band_gap_with_spin_orbit_eV": 0.37, "least_direct_gap_with_spin_orbit_eV": 0.37, "dimensions_of_bonding": 2, "is_polar": false, "nearest_neighbours_Å": {"Mg–Se": 2.77, "Bi–Se": 2.83}, "neighbours": {"Mg": "6 Se at 2.77 Å [MgSe₆ octahedron, angles 85 to 95°]", "Bi": "6 Se (3 at 2.83 and 3 at 3.10 Å) [BiSe₆ octahedron, angles 82 to 93°]", "Se1": "3 Bi at 2.83 Å", "Se2": "3 Mg at 2.77 Å and 3 Bi at 3.10 Å"}, "lowest_mixture_of_other_formulas": [{"formula": "Bi2Se3", "space_group": "R-3m", "share_of_atoms": 0.714, "formation_energy_eV_per_atom": -0.439, "structure_is_from": "the Materials Project"}, {"formula": "MgSe", "space_group": "Fm-3m", "share_of_atoms": 0.286, "formation_energy_eV_per_atom": -1.473, "structure_is_from": "the Materials Project"}], "energy_above_that_mixture_meV_per_atom": 12}, "structure": {"cell": {"a": 4.072, "c": 39.001}, "sites": [["Mg", "3a", 0, 0, 0], ["Bi", "6c", 0, 0, 0.4226], ["Se", "6c", 0, 0, 0.1296], ["Se", "6c", 0, 0, 0.2958]], "relaxed_in": "r²SCAN+rVV10", "before_relaxation": {"source": "a guess, made by putting other elements into a known structure and scaling its cell", "space_group": "R-3m", "cell": {"a": 4.119, "c": 40.889}, "sites": [["Mg", "3a", 0, 0, 0], ["Bi", "6c", 0, 0, 0.4218], ["Se", "6c", 0, 0, 0.1255], ["Se", "6c", 0, 0, 0.2923]]}}, "notes_on_the_results": {"notes": ["DFT reaches this structure both by itself and after a learned potential has taken the relaxation's first steps. No distortion of lower symmetry was looked for, except any that an order of spins or orbitals brings, so the crystal may be unstable against one.", "Through its 6 Se, Mg shares edges with 6 Mg and 6 Bi, and corners with 6 Bi. Through its 6 Se, Bi shares edges with 3 Mg and 6 Bi, and corners with 3 Mg.", "The strongest bonds, judged by their lengths, form layers, and the shortest contact between those is Se–Se at 3.72 Å.", "The formation energy is relative to rhombohedral Bi, hcp Mg and trigonal Se.", "No moments survive from a start with parallel spins.", "The band gap is direct, at Γ."]}, "run_times": {"relaxation_and_ground_state": ["The learned potential PET-MAD, first guess at the structure, which DFT may not use (7 atoms): 13 s on 4 vCPUs (AMD EPYC).", "r²SCAN+rVV10 single point, 3 runs (7 atoms): from 6 s (49 k-points) to 13 s (64 k-points, spin-polarised) on 4 vCPUs (AMD EPYC), summing to 31 s.", "r²SCAN+rVV10 relaxation, 3 runs (7 atoms): from 8 s (49 k-points, 3 steps) to 18 s (64 k-points, 7 steps) on 4 vCPUs (AMD EPYC), summing to 43 s.", "r²SCAN+rVV10 relaxation (7 atoms, 256 k-points, 6 steps): 11 s on 16 vCPUs (AMD EPYC).", "r²SCAN+rVV10 single point with band energies, 2 runs (7 atoms, 64 k-points): 5 s (bands at 3 k-points) and 13 s (bands at 48 k-points) on 4 vCPUs (AMD EPYC).", "r²SCAN+rVV10+SOC single point with band energies (7 atoms, 49 k-points, bands at 8 k-points): 20 s on 4 vCPUs (AMD EPYC).", "r²SCAN+rVV10+SOC single point with band energies (7 atoms, 49 k-points, with a search for the band edges over many further k-points): 9 s on 16 vCPUs (AMD EPYC).", "Together these used 14 vCPU-minutes."]}}